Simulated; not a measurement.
{"formula": "La4Ni2Pd5", "space_group": "P2/m", "property": "plasma frequency and Fermi velocity", "method": {"name": "r²SCAN", "program": "The DFT code and BoltzTraP2 26.3.1", "known_error": "In our tests on 28 metals, its plasma frequencies missed the measured ones by 13% in the median and were mostly too high, most of all in the magnets Fe and FeSn, at 1.7 and 2.6 times the measured."}, "notes": ["BoltzTraP2 interpolated the bands from 1777 irreducible k-points. The sums over the Fermi surface are at 300 K, without spin–orbit coupling. The plasma frequency is Drude's, unscreened. All electrons are taken to have one mean free path λ, which isn't calculated. Correlations that make electrons heavier are left out."], "values": {"plasma_frequency_eV": 2.74, "rms_fermi_velocity_1e5_m_per_s": 3.47, "resistivity_times_mean_free_path_1e-16_ohm_m2": 24.3, "lowest_plasma_frequency_eV": 2.64, "highest_plasma_frequency_eV": 2.87, "resistivity_times_mean_free_path_along_best_axis_1e-16_ohm_m2": 22.1, "resistivity_times_mean_free_path_along_worst_axis_1e-16_ohm_m2": 26.7}, "structure": {"cell": {"a": 7.06, "b": 4.012, "c": 8.364, "beta": 93.09}, "sites": [["La", "2m", 0.2508, 0, 0.6075], ["La", "2m", 0.2689, 0, 0.1287], ["Ni", "2n", 0.4211, 0.5, 0.3747], ["Pd", "1b", 0, 0.5, 0], ["Pd", "2n", 0.0509, 0.5, 0.3336], ["Pd", "2n", 0.3554, 0.5, 0.8645]], "relaxed_in": "r²SCAN", "starting_structure": "a calculated one from the Alexandria database"}, "ground_state": {"method": "r²SCAN", "program": "dft", "energy_above_hull_meV_per_atom": 46, "magnetic_order": "none"}, "notes_on_the_results": {"notes": ["The plasma frequency is 2.87 eV at 9° from c, 2.71 along b and 2.64 at 9° from the normal to the bc plane, with a root mean square of 2.74. On their own k-mesh, these sums have 0.51 states per eV and atom at the Fermi level.", "The resistivity times λ is 22.1 × 10⁻¹⁶ Ω m² at 9° from c, 24.5 at 9° from the normal to the bc plane and 26.7 along b, with a harmonic mean of 24.3."]}, "run_times": {"this_property": ["r²SCAN single point with band energies, 8 runs (11 atoms, 192 k-points): from 14 s (bands at 95 k-points) to 46 s (bands at 888 k-points) on 16 vCPUs (AMD EPYC), summing to 3.7 min.", "BoltzTraP2, band interpolation and Boltzmann transport, 4 runs (11 atoms): from 3 s (6 bands, 95 irreducible k-points) to 29 s (8 bands, 1,777 irreducible k-points) on 4 vCPUs (AMD EPYC), summing to 41 s.", "Together these used 62 vCPU-minutes."]}}